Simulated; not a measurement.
{"formula": "C12H17N3O7", "space_group": "P-1", "property": "orbital make-up of the electronic states", "method": {"name": "r²SCAN+rVV10, with Löwdin's projections of the states", "program": "our DFT code", "known_error": "In our tests on 61 crystals, our DFT code and VASP agreed within 0.05 eV on a centre and 1 point on a share nine times in ten, but another choice of orbitals often changes a share by 10 to 60% of itself, and typically moves a centre by 0.1 eV, or by 0.3 for an early metal's d and 0.7 for a metal's p."}, "notes": ["Our DFT code projects the states on free atoms' orbitals, made orthogonal by Löwdin's method, and our own script averages over energy, so counts and shares are approximate.", "A shell's centre is the mean energy of the middle 80% of its filled states, over all its element's atoms, and its marks are the means around their 10% and 90% points. Its count includes its share of the bonds, so a formally empty shell has one too.", "Energies are from the valence-band top, and states are counted down to −12 eV. A shell may have gaps between its marks, so its centre is a mean and needn't be a level. Weight in a distant band can pull a mark far out, and the centre too.", "The shares of the highest filled and the lowest empty state are means over any states that are degenerate with them. Those within 0.3 eV can differ, since a flatter band nearby can outweigh that state.", "The rest of the states lies in shells that aren't named, such as most elements' outer s, or in no orbital, as between the atoms.", "The remaining notes are on the crystal's structure and ground state.", "In a crystal of molecules, the gap in r²SCAN+rVV10 was typically 35 to 45% narrower than by G₀W₀ in our tests."], "caution": "Some of these results are doubtful; see the notes after them.", "values": {"filled_shells": {"C 2p": {"electrons_per_atom": 2.5, "centre_eV": -5.56, "lower_mark_eV": -9.4, "upper_mark_eV": -1.7}, "H 1s": {"electrons_per_atom": 0.5, "centre_eV": -6.69, "lower_mark_eV": -10.2, "upper_mark_eV": -3.6}, "O 2p": {"electrons_per_atom": 4.7, "centre_eV": -4.69, "lower_mark_eV": -8.8, "upper_mark_eV": -1.9}, "N 2p": {"electrons_per_atom": 3.4, "centre_eV": -5.65, "lower_mark_eV": -10.4, "upper_mark_eV": -1.1}}, "shares_within_0.3_eV_of_the_valence_band_top_percent": {"C 2p": 59, "N 2p": 34, "O 2p": 4, "H 1s": 3, "the rest": 1}, "shares_within_0.3_eV_of_the_conduction_band_bottom_percent": {"C 2p": 57, "N 2p": 23, "O 2p": 14, "H 1s": 3, "the rest": 3}, "shares_of_the_highest_filled_state_percent": {"C 2p": 58, "N 2p": 35, "O 2p": 4, "H 1s": 3, "the rest": 1}, "shares_of_the_lowest_empty_state_percent": {"C 2p": 55, "N 2p": 23, "O 2p": 14, "H 1s": 4, "the rest": 4}}, "structure": {"cell": {"a": 8.679, "b": 9.153, "c": 9.847, "alpha": 116.53, "beta": 102.61, "gamma": 91.26}, "sites": [["C", "2i", 0.017, 0.2691, 0.4828], ["C", "2i", 0.0502, 0.359, 0.6602], ["C", "2i", 0.1553, 0.9877, 0.7196], ["C", "2i", 0.2767, 0.1179, 0.7406], ["C", "2i", 0.3351, 0.5571, 0.3487], ["C", "2i", 0.3565, 0.2536, 0.898], ["C", "2i", 0.3641, 0.0778, 0.3374], ["C", "2i", 0.3984, 0.6969, 0.6394], ["C", "2i", 0.3987, 0.0696, 0.2039], ["C", "2i", 0.4293, 0.6856, 0.5017], ["C", "2i", 0.4499, 0.1993, 0.4861], ["C", "2i", 0.4814, 0.8185, 0.7853], ["H", "2i", -0.0022, 0.153, 0.1296], ["H", "2i", 0.0356, 0.6498, 0.5642], ["H", "2i", 0.0954, 0.1391, 0.008], ["H", "2i", 0.1294, 0.2446, 0.4491], ["H", "2i", 0.1064, 0.7107, 0.0136], ["H", "2i", 0.1301, 0.8917, 0.4877], ["H", "2i", 0.177, 0.5504, 0.8426], ["H", "2i", 0.174, 0.3683, 0.2485], ["H", "2i", 0.2175, 0.6181, 0.0892], ["H", "2i", 0.2723, -0.0102, 0.3285], ["H", "2i", 0.3073, 0.6081, 0.63], ["H", "2i", 0.315, 0.2446, 0.9905], ["H", "2i", 0.3342, 0.3733, 0.9038], ["H", "2i", 0.331, -0.0255, 0.0902], ["H", "2i", 0.4531, 0.8261, 0.8896], ["H", "2i", 0.4861, 0.2545, 0.923], ["H", "2i", 0.4836, 0.302, 0.7241], ["O", "2i", 0.0169, 0.6867, 0.2662], ["O", "2i", 0.0533, 0.218, 0.0935], ["O", "2i", 0.1203, 0.981, 0.8338], ["O", "2i", 0.1582, 0.4896, 0.7227], ["O", "2i", 0.2076, 0.6662, 0.0179], ["O", "2i", 0.2317, 0.4549, 0.3569], ["O", "2i", 0.3484, 0.5435, 0.2213], ["N", "2i", 0.0891, 0.8786, 0.5711], ["N", "2i", 0.3058, 0.1013, 0.6114], ["N", "2i", 0.4159, 0.2102, 0.6203]], "relaxed_in": "r²SCAN+rVV10", "starting_structure": "a measured one from the Crystallography Open Database"}, "ground_state": {"method": "r²SCAN+rVV10", "program": "our DFT code", "energy_above_hull_meV_per_atom": 173, "magnetic_order": "none"}, "notes_on_the_results": {"notes": ["What a shell has below the lowest energy that is counted, as in the 2s bands of N, O and F, is left out, so its count can be short. That limit may run through a band here, so the marks and centres of H 1s and N 2p may depend on it.", "The remaining notes are on the crystal's structure and ground state.", "Its volume ends 6% smaller than in the measured structure from which it began. The calculation leaves out thermal and zero-point expansion."]}, "run_times": {"this_property": ["Our DFT code, r²SCAN+rVV10 single point with density of states (78 atoms, 3×3×3 k-mesh, 7×7×7 k-mesh for the density of states): 5.3 min on 16 vCPUs (Intel Xeon)."]}}